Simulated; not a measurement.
{"formula": "K2SO3", "space_group": "P-3m1", "property": "Bader charges", "method": {"name": "r²SCAN, with Bader's analysis of the density", "program": "our DFT code", "known_error": "In our tests on over 100 crystals, our DFT code's and VASP's mean charges of an element differed by 0.01 e in the median, and by about 0.3 e at most, in perchlorates, where our DFT code's match a calculation with all the electrons."}, "notes": ["A Bader charge is not an oxidation state: in a salt it's usually smaller, and in an alloy it also counts how the atoms share the space.", "Our own script averages the atoms' charges, and gives any maximum of the density on a bond between two like atoms of a non-metal or metalloid to those atoms.", "The remaining notes are on the crystal's structure and ground state.", "The gap in r²SCAN is typically 20 to 30% too narrow, by our tests."], "structure": {"cell": {"a": 5.945, "c": 6.953}, "sites": [["K", "1a", 0, 0, 0], ["K", "1b", 0, 0, 0.5], ["K", "2d", "1/3", "2/3", 0.1724], ["S", "2d", "1/3", "2/3", 0.6795], ["O", "6i", 0.1973, 0.8027, 0.7682]], "relaxed_in": "r²SCAN", "starting_structure": "a calculated one from the Materials Project"}, "values": {"mean_charges_e": {"K": 0.87, "S": 2.57, "O": -1.44}, "mean_basin_volumes_Å3": {"K": 19.7, "S": 14.8, "O": 17.4}}, "ground_state": {"method": "r²SCAN", "program": "our DFT code", "energy_above_hull_meV_per_atom": 86, "magnetic_order": "none"}, "run_times": {"this_property": ["Our DFT code, r²SCAN single point with Bader charges (12 atoms, 243 k-points): 15 s on 4 vCPUs (AMD EPYC)."]}}